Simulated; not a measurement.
{"formula": "K2ReH9", "space_group": "P-62m", "property": "relaxed structure and ground state", "method": {"name": "B3LYP", "program": "dft", "in_general": "The crystal is relaxed with density functional theory in a plane-wave PAW code, using B3LYP, a hybrid functional that was fitted to molecules, with a fifth of exact exchange, with spin. DFT starts from a learned potential's guess (PET-MAD or PET-OMat) where that lies near the starting structure, and from the starting structure too where the guess goes far. A few collinear magnetic orders are tried wherever a moment survives, and the relaxation keeps the starting symmetry unless such an order lowers it. All this is at 0 K, for perfectly ordered crystals, without zero-point energy, spin–orbit coupling, a Hubbard U or long-range dispersion forces. Here r²SCAN relaxes each crystal first and searches its magnetic orders. B3LYP then relaxes it again on a coarser k-mesh, and its energy is corrected to the usual mesh by the change that r²SCAN shows between the two. In HSE06, where we tested it, that leaves an error of about 2 meV per atom in an insulator, and up to 20 in a metal. Where both functionals give a crystal no moments and a gap of over 0.15 eV, and r²SCAN shows that the coarser mesh displaces its structure, that is corrected in the same way."}, "structure": {"cell": {"a": 9.665, "c": 5.662}, "sites": [["K", "3f", 0.4089, 0, 0], ["K", "3g", 0.7386, 0, 0.5], ["Re", "1a", 0, 0, 0], ["Re", "2d", "1/3", "2/3", 0.5], ["H", "3f", 0.8268, 0, 0], ["H", "6i", 0.1254, 0, 0.2113], ["H", "6k", 0.1477, 0.5098, 0.5], ["H", "12l", 0.2215, 0.6874, 0.2844]], "relaxed_in": "B3LYP", "starting_structure": "a measured one from the Crystallography Open Database", "before_relaxation": {"space_group": "P-62m", "cell": {"a": 9.599, "c": 5.549}, "sites": [["K", "3f", 0.4124, 0, 0], ["K", "3g", 0.7373, 0, 0.5], ["Re", "1a", 0, 0, 0], ["Re", "2d", "1/3", "2/3", 0.5], ["H", "3f", 0.825, 0, 0], ["H", "6i", 0.1288, 0, 0.2077], ["H", "6k", 0.1442, 0.5127, 0.5], ["H", "12l", 0.2238, 0.6916, 0.2805]]}}, "values": {"volume_Å3_per_atom": 12.72, "density_g_per_cm3": 2.97, "formation_energy_eV_per_atom": -0.324, "band_gap_eV": 6.78, "least_direct_gap_eV": 6.9, "magnetic_order": "none"}, "measured": ["Measured at an unlisted temperature: a = 9.599 Å and c = 5.549 Å (Bronger et al., Zeitschrift für anorganische und allgemeine Chemie 625, 1143, 1999; COD 1520899). The relaxed volume is 3.4% larger. In the measured cell, the relaxed fractional coordinates put every atom within 0.06 Å of its measured place."], "notes_on_the_results": {"notes": ["Relaxed K₂ReH₉: space group P-62m, 36 atoms in the primitive cell, 12.72 Å³ per atom, 2.97 g/cm³", "Neighbours: K1 has 14 H at 2.94 to 3.10 Å. K2 has 14 H at 2.72 to 3.18 Å. Re1 and Re2 have 9 H at 1.67 to 1.71 Å [ReH₉ tricapped trigonal prism]. H1 has 1 Re at 1.67 Å and 2 K at 2.96 Å. H2 and H4 have 1 Re at 1.70 to 1.71 Å and 3 K at 2.72 to 3.09 Å. H3 has 1 Re at 1.67 Å and 4 K (3 at 3.10 and 1 at 3.18 Å). The shortest K–Re distance is 3.62 Å.", "Formation energy: −0.324 eV per atom, from bcc K (space group Im-3m), hcp Re (space group P6_3/mmc) and H₂ molecules.", "Magnetism: no moments.", "r²SCAN had relaxed the crystal to 11.99 Å³ per atom.", "Band gap (B3LYP): 6.78 eV, indirect, from L to Γ. The least direct gap is 6.90 eV, at H. On this structure r²SCAN's gap is 5.66 eV, from A to Γ, and its least direct gap is 5.75 eV."]}, "run_times": {"this_calculation": ["The learned potential PET-MAD, first guess at the structure, which DFT may not use (36 atoms): 11 s on 4 vCPUs (AMD EPYC).", "r²SCAN single point, 2 runs (36 atoms): 19 s (12 k-points) and 37 s (36 k-points, spin-polarised) on 4 vCPUs (AMD EPYC).", "r²SCAN single point, 2 runs (36 atoms, 112 k-points): 6 to 9 s each on 16 vCPUs (AMD EPYC).", "r²SCAN relaxation (36 atoms, 36 k-points, 4 steps): 9 s on 16 vCPUs (AMD EPYC).", "B3LYP relaxation (36 atoms, 12 k-points, 6 steps): 31 s on 16 vCPUs (AMD EPYC).", "r²SCAN single point with band energies, 3 runs (36 atoms, 36 k-points): from 9 s (bands at 16 k-points) to 11 s (bands at 46 k-points) on 16 vCPUs (AMD EPYC), summing to 29 s.", "B3LYP single point with band energies (36 atoms, 16 k-points, bands at 4 k-points): 38 s on 16 vCPUs (AMD EPYC).", "Together these used 37 vCPU-minutes."]}}